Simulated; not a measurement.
{"formula": "PdPS", "space_group": "Pbcn", "property": "band gap under pressure", "method": {"name": "r²SCAN+rVV10, from cells of slightly less and more volume with the shape and atoms relaxed, at 0 K", "program": "dft", "known_error": "In our tests of r²SCAN on nine mostly stiff crystals without moments, the gap's dE/d ln V was on average 1.0 eV from the measured one and its dE/dP 7 meV per GPa, though a soft crystal's error per GPa can be many times that."}, "notes": ["Its molecules, chains or layers are only weakly bound to one another, so the modulus, and any slope per GPa, is rough."], "caution": "The crystal's structure or ground state is in some doubt; see the notes after the results.", "structure": {"cell": {"a": 13.397, "b": 5.686, "c": 5.705}, "sites": [["Pd", "8d", 0.1128, 0.2468, 0.1588], ["P", "8d", 0.0815, 0.1305, 0.7811], ["S", "8d", 0.1525, 0.364, 0.5455]], "relaxed_in": "r²SCAN+rVV10", "starting_structure": "a calculated one from the Materials Project"}, "values": {"gap_slope_with_pressure_meV_per_GPa": -78.4, "gap_slope_with_log_volume_eV": 4.09, "least_direct_gap_slope_with_log_volume_eV": 3.03, "hydrostatic_bulk_modulus_GPa": 52.2}, "ground_state": {"method": "r²SCAN+rVV10", "program": "dft", "energy_above_hull_meV_per_atom": 0, "band_gap_eV": 1.03, "magnetic_order": "none"}, "notes_on_the_results": {"notes": ["With 2% less and more volume (steps of 0.02 in ln V), and the shape and atoms relaxed, the pressure changes by +1.17 and −0.91 GPa, which is a bulk modulus of 52.2 GPa. Each 1% of volume changes a by 0.85%, b by 0.07% and c by 0.08%.", "The r²SCAN+rVV10 gap changes by −89 meV when squeezed and by +75 meV when stretched, so dE/d ln V is 4.09 eV and dE/dP is −78.4 meV per GPa.", "The least direct gap changes by −66 meV when squeezed and by +55 meV when stretched, so its dE/d ln V is 3.03 eV and its dE/dP is −58.0 meV per GPa.", "The remaining notes are on the crystal's structure and ground state.", "Learned potentials relaxed some other structures of this formula and put them higher, and DFT didn't calculate them, so one may still be lower.", "At its size, the gap in r²SCAN+rVV10 is typically 20 to 40% too narrow, by our tests, and can be under half the real one."]}, "run_times": {"this_property": ["r²SCAN+rVV10 relaxation in a fixed cell, 6 runs (24 atoms, 100 k-points): from 15 s (1 step) to 31 s (5 steps) on 16 vCPUs (AMD EPYC), summing to 2.4 min.", "r²SCAN+rVV10 single point with band energies, 3 runs (24 atoms, 24 k-points, bands at 29 k-points): 10 to 13 s each on 16 vCPUs (AMD EPYC), summing to 35 s.", "Together these used 47 vCPU-minutes."]}}